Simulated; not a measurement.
{"formula": "Sn(IO3)4", "space_group": "P-1", "property": "point defect", "of": {"defect": "Ga on Sn's site"}, "method": {"name": "HSE06 supercell at one k-point, with the atoms held where r²SCAN+rVV10 left them after a search in PBEsol, and corrected for its size", "program": "VASP 6.6.1, with our DFT code for the band gap and the permittivities, and pydefect 0.10.1 for the correction", "known_error": "Only two deep acceptors' levels were checked, which were 0.06 and 0.13 eV deeper than measured; it binds localised holes less deeply than our study in r²SCAN, by up to 2 eV in the widest gaps."}, "notes": ["Charges from +3 to −1 were calculated, in a supercell of 68 atoms whose images lie 10.3 Å apart. There, at one mean-value k-point, away from Γ, VASP relaxed 15 defect structures with PBEsol, and then, with r²SCAN+rVV10, the best at each charge that the defect held. A relaxation stops, often at its first step in the second functional, once it is predicted to gain under 4 meV more in the first or 8 meV in the second, and that gain is counted. One that runs out of steps may have up to 50 meV left. The size correction (after Kumagai and Oba) uses a static permittivity of 8.3 to 13.5 by axis.", "Only the nearest neighbours are listed, so longer bonds may be left out.", "The remaining notes are on the crystal's structure and ground state.", "The gap in r²SCAN+rVV10 is typically 20 to 30% too narrow, by our tests."], "caution": "Some of these results are doubtful; see the notes after them.", "values": {"host_band_gap_eV": 4.21, "stable_charges": null, "transition_levels": [{"charges": "+2/-1", "above_valence_band_eV": null, "below_conduction_band_eV": null}]}, "structure": {"cell": {"a": 5.054, "b": 6.196, "c": 8.338, "alpha": 88.43, "beta": 88.81, "gamma": 89.26}, "sites": [["Sn", "1a", 0, 0, 0], ["I", "2i", 0.0142, 0.2946, 0.6544], ["I", "2i", 0.4969, 0.2293, 0.2598], ["O", "2i", 0.1435, 0.2515, 0.8605], ["O", "2i", 0.1585, 0.563, 0.6209], ["O", "2i", 0.2143, 0.0563, 0.2], ["O", "2i", 0.2672, 0.1377, 0.5533], ["O", "2i", 0.3057, 0.7996, 0.9261], ["O", "2i", 0.3479, 0.4818, 0.2094]], "relaxed_in": "r²SCAN+rVV10", "starting_structure": "a measured one from the Crystallography Open Database"}, "ground_state": {"method": "r²SCAN+rVV10", "program": "our DFT code", "energy_above_hull_meV_per_atom": 4, "magnetic_order": "none"}, "notes_on_the_results": {"notes": ["VASP then ran HSE06 on four of the defect's structures and on the perfect cell, with the atoms held. Those are the states that were stable in r²SCAN or might become so, and the hybrid hasn't tested any other charge. The valence-band top is the perfect cell's highest level, moved by r²SCAN's step from its k-point to the true top, and the gap of 4.2 eV is HSE06's by our DFT code. These values leave out spin–orbit coupling, which narrows the ground state's gap by 0.04 eV.", "The study in r²SCAN has these doubts. The closed shell at a charge of +1 came out unstable beside a stable open one, from whose structure it wasn't started. So a lower form or spin of it may have been missed, and its energy and levels aren't settled. By this method a hole also traps itself in the perfect crystal, by 0.45 eV, so no more than the rest of its depth binds it to the defect. The hybrid ran only on its structures, so a level beside a charge of +1 isn't settled here either.", "As the Fermi level rises through the gap, the defect's charge seems to go from +2 to −1. (+2/−1) isn't settled: at a charge of 0, the study in r²SCAN, with self-interaction taken out, traps its hole, and the hybrid binds it less than that study does, and by under 0.6 eV if at all, on a structure from that study. Whatever that state's energy, the charges +1 and −1 cross 0.35 eV above the valence-band top and 3.86 eV below the conduction-band bottom, so the acceptor level is at least that deep. The charge of +2 may not be stable at all, since the state at a charge of 0 may lie lower.", "Counting from the valence-band top, the study from r²SCAN+rVV10's energies, in the same gap, has (+2/0) unsettled at 0.30 eV; (0/−1) at 0.79 eV. That study's energy at a charge of 0 isn't plain r²SCAN's, whose self-interaction tends to spread a carrier. The trapped hole's energy is taken from its orbital, as calculated in the same structure without that carrier. Not all of that study's levels are settled.", "At a charge of −1, it has 6 O at 1.97 to 2.00 Å, where Sn had 6 O at 2.05 Å. At a charge of +2, with one unpaired electron and 95% of the atoms' spin on two O, it has 6 O at 1.87 to 2.19 Å, where Sn had 6 O at 2.05 Å, and lies 0.4 Å off the site, and 2 O atoms have moved 0.6 to 0.7 Å off their sites, and two O have formed a bond of 1.38 Å.", "At a charge of +2, HSE06 leaves a force of 1.9 eV/Å, net of any in the perfect cell, on an atom, so that state might gain up to some tenths of an eV by relaxing. With self-interaction taken out, the study in r²SCAN traps a hole 0.79 eV from the valence-band top, at a charge of 0. Methods can differ by half an eV or more on such a carrier, even on one structure.", "These further numbers aren't settled. A state at a charge of 0 isn't counted, since a carrier is bound less than in r²SCAN with its self-interaction taken out. If it is counted, then by HSE06's own states, at +2, +1, 0 and −1, the metastable (0/−1) lies 0.29 eV above the valence-band top, and (+2/−1) lies 0.52 eV above the valence-band top.", "HSE06 often makes so wide a gap too narrow, by a few tenths of an eV or, in the widest, by over 2 eV, so levels may lie further from one edge or both than is given, and one just inside the true gap may be missed."]}, "run_times": {"this_property": ["Our DFT code, r²SCAN single point (17 atoms, 36 k-points): 15 s on 4 vCPUs (AMD EPYC).", "Our DFT code, r²SCAN single point (17 atoms, 144 k-points): 12 s on 16 vCPUs (AMD EPYC).", "Our DFT code, r²SCAN single point with band energies, 3 runs (17 atoms, 36 k-points): from 8 s (bands at 30 k-points) to 17 s (bands at 131 k-points) on 16 vCPUs (AMD EPYC), summing to 35 s.", "Our DFT code, HSE06 single point with band energies (17 atoms, 24 k-points, bands at 5 k-points): 77 s on 16 vCPUs (AMD EPYC).", "Our DFT code, r²SCAN single point with band energies (17 atoms, 72 k-points, bands at 4 k-points): 8 s on 16 vCPUs (AMD EPYC).", "Our DFT code, r²SCAN DFPT Γ-point phonons, permittivity and Born charges with their ground state (17 atoms, 36 k-points, further k-points of its own for the field's response): 36 s on 16 vCPUs (AMD EPYC).", "pydefect, finite-size charge corrections, 25 runs: 2 to 3 s each on 4 vCPUs, summing to 54 s.", "Its runs, timed or not, include those on the perfect crystal, and the semilocal search for the defect's structures."]}}